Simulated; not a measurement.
{"formula": "SrMg30MnO32", "space_group": "P4/mmm", "property": "orbital make-up of the electronic states", "method": {"name": "r²SCAN+U (U = 1.7 eV on Mn), with Löwdin's projections of the states", "program": "our DFT code", "known_error": "In our tests on eleven compounds of Cr to Ni, VASP's U, which acts on other orbitals than our DFT code's, gave the d states 1 to 9 points more of the valence edge, in one made the lowest empty state another band's, and moved the d states' centre up by up to 0.4 eV and the anion's p down by up to 0.6 in the five where those were compared, while another choice of orbitals often changes a share by 10 to 60% of itself."}, "notes": ["Our DFT code projects the states on free atoms' orbitals, made orthogonal by Löwdin's method, and our own script averages over energy, so counts and shares are approximate.", "A shell's centre is the mean energy of the middle 80% of its filled states, over all its element's atoms, and its marks are the means around their 10% and 90% points. Its count includes its share of the bonds, so a formally empty shell has one too.", "What a shell has below the lowest energy that is counted, as in the 2s bands of N, O and F, is left out, so its count can be short.", "Energies are from the valence-band top, and states are counted down to −12 eV. A shell may have gaps between its marks, so its centre is a mean and needn't be a level. Weight in a distant band can pull a mark far out, and the centre too.", "The U lowers the filled states of the shell that it acts on and raises the empty ones, so these figures depend on its size.", "The shares of the highest filled and the lowest empty state are means over any states that are degenerate with them. Those within 0.3 eV can differ, since a flatter band nearby can outweigh that state.", "The empty d shell of Sr is projected on for the shares, and not for the counts.", "The d shell of Sr is wide enough to take in part of the neighbours' states, so its weight in the filled states can be too high.", "The remaining notes are on the crystal's structure and ground state.", "In our tests on oxides of divalent Mn or Ni, the gap in r²SCAN with a U was mostly too narrow, by up to 1.8 eV.", "r²SCAN+U can choose the wrong magnetic order, or give one to a crystal that really has none."], "caution": "Some of these results are doubtful; see the notes after them.", "structure": {"cell": {"a": 8.512, "c": 8.513}, "sites": [["Sr", "1a", 0, 0, 0], ["Mg", "1b", 0, 0, 0.5], ["Mg", "1d", 0.5, 0.5, 0.5], ["Mg", "2e", 0, 0.5, 0.5], ["Mg", "2f", 0, 0.5, 0], ["Mg", "4j", 0.2541, 0.2541, 0], ["Mg", "4k", 0.2505, 0.2505, 0.5], ["Mg", "8s", 0.2551, 0, 0.2552], ["Mg", "8t", 0.2495, 0.5, 0.2516], ["Mn", "1c", 0.5, 0.5, 0], ["O", "2g", 0, 0, 0.2705], ["O", "2h", 0.5, 0.5, 0.2575], ["O", "4i", 0, 0.5, 0.2547], ["O", "4l", 0.2699, 0, 0], ["O", "4m", 0.2535, 0, 0.5], ["O", "4n", 0.2469, 0.5, 0], ["O", "4o", 0.2501, 0.5, 0.5], ["O", "8r", 0.25, 0.25, 0.2498]], "relaxed_in": "r²SCAN+U (U = 1.7 eV on Mn)", "starting_structure": "a calculated one from the Materials Project"}, "values": {"filled_shells": {"Mn 3d": {"electrons_per_atom": 5.2, "centre_eV": -2.56, "lower_mark_eV": -5.4, "upper_mark_eV": -0.1}, "O 2p": {"electrons_per_atom": 5.5, "centre_eV": -3.72, "lower_mark_eV": -5.6, "upper_mark_eV": -2.4}}, "shares_within_0.3_eV_of_the_valence_band_top_percent": {"Mn 3d": 53, "O 2p": 43, "the rest": 4}, "shares_within_0.3_eV_of_the_conduction_band_bottom_percent": {"O 2p": 3, "the rest": 97}, "shares_of_the_highest_filled_state_percent": {"Mn 3d": 52, "O 2p": 44, "the rest": 3}, "shares_of_the_lowest_empty_state_percent": {"the rest": 100}, "other_spins_edge_below_the_valence_band_top_eV": 1.94, "other_spins_edge_above_the_conduction_band_bottom_eV": 0.07, "top_and_bottom_have_opposite_spins": false}, "ground_state": {"method": "r²SCAN+U", "program": "our DFT code", "energy_above_hull_meV_per_atom": 47, "magnetic_order": "ferromagnetic", "kind_of_order_is_decided_in_this_method": false}, "notes_on_the_results": {"notes": ["The rest of the states lies in shells that aren't named, such as most elements' outer s, or in no orbital, as between the atoms. At the conduction-band bottom it is so large that the named shells are a poor description. Most metals' empty p shells aren't projected on, so their neighbours' counts and shares take in part of that weight.", "The remaining notes are on the crystal's structure and ground state.", "The magnetic order is undecided, since the lowest states are too close to rank with confidence. The spins lie 8.5 Å or more apart and hardly couple, so they would be paramagnetic at all but the lowest temperatures.", "The gap depends on the order: in r²SCAN+U and on the same k-points, another state, with opposed spins and no net moment, has a gap that is 0.06 eV wider."]}, "run_times": {"this_property": ["Our DFT code, r²SCAN+U single point with density of states, 2 runs (64 atoms, 3×3×3 k-mesh, 7×7×7 k-mesh for the density of states, spin-polarised): 5.5 to 5.9 min each on 16 vCPUs (Intel Xeon).", "Of these, the runs added for the analysis of the shells (methods run: r²SCAN+U) used 94 vCPU-minutes.", "Of these, the runs added for the analysis of the band edges (methods run: r²SCAN+U) used 87 vCPU-minutes.", "A calculation may also rest on runs that weren't added for it."]}}